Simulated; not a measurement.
{"material": "Hf0.5Zr0.5O2 with Sr on 6.25% of the cation sites and compensating vacancies on 3.12% of the O sites, as a (111) film at -2% biaxial strain", "wanted": "its permittivity, stiffness and piezoelectric constants", "series": ["Hf0.5Zr0.5O2 with n Sr on cation sites and n anion vacancies, in a cell of 32 formula units, as a (111) film at -2% strain: the number n changes", "Hf0.5Zr0.5O2 with 2 Sr on cation sites and 2 anion vacancies, in a cell of 32 formula units, as a (111) film: the strain changes", "Fluorite oxides with 2 Sr on cation sites and 2 anion vacancies, in a cell of 32 formula units, as a (111) film at -2% strain: the host changes", "Hf0.5Zr0.5O2 with 2 X on cation sites and 2 anion vacancies, in a cell of 32 formula units, as a (111) film at -2% strain: the element X changes"], "method": "Plane-wave PAW DFT in our DFT code, at 0 K, in a neutral periodic cell of 32 formula units, Hf15Zr15Sr2O62, with a smooth cutoff centred at 570 eV (510 in HSE06). Structures were searched with the learned potential PET-MAD, and relaxed on the forces of r²SCAN+rVV10. The cations are in one fixed quasi-random arrangement. Vacancies and guest anions are on the lowest sites that a search of each stress-free phase found. The search for the tetragonal phase leans against forms in which Hf and Zr lose their eighth bond, so such a form can lie lower. The film is a bulk cell with no surfaces, whose plane is held at this strain from the same composition's stress-free polar phase (positive is tensile). It can stretch and shear out of that plane. The other phases are clamped to that plane, each in the lowest of the orientations that fit it best. One that wasn't found may last in an orientation that fits less well. Values in r²SCAN, PBEsol and LDA are each relaxed again in that functional, on its own lattice. Gaps are between the last filled and the first empty level on four k-points that include Γ, after a search for lower electronic states, and HSE06's are on the r²SCAN+rVV10 structures. Optical permittivities and Born charges are by perturbation theory, on k-points that our DFT code refines. The ions' harmonic response, the stiffness and the Berry phases are by finite differences on the k-point (¼, ¼, ¼).", "definitions": "Permittivities are relative and at fixed strain, stiffnesses are at fixed field, and piezoelectric constants are the proper ones. All are those of one domain, with no part from moving walls, hopping defects or a change of phase. Axes 1, 2 and 3 are x, y and z, which lie along or near each cell's a, b and c. In the polar phase a is the long axis, and c points along the polarisation as counted from the fluorite structure. The tetragonal phase has a cell like the fluorite's, and its fourfold axis is that of its largest shift, which is usually a. d33f is along the normal of the film, with the plane across it clamped. A mean is a third of the trace. Stiffnesses are the slopes of the stress in the strained state, and C13 is that of σ3. The effective polar frequency is that at which one vibration with all the Born charges' strength would give the ions' part of the permittivity. The shifts are means along axis 3, for a field or a strain along it, and linearity is tested only there. Coordinations are Hoppe's effective ones.", "known_errors": ["Mean errors of r²SCAN+rVV10 against measurements at room temperature, with marks that were set beforehand: monoclinic and polar fluorites' static permittivity, 17% on 4 values (mark 25%); bulk yttria-stabilised zirconia's static permittivity, 21% on 4 values (mark 20%) and 44% on 1 change with doping, which misses; doped tetragonal and cubic films' static permittivity, 41% on 6 values (mark 25%), which misses; yttria-stabilised zirconia's optical permittivity, 9% on 1 value (mark 10%).", "For HfO2 and its alloys alone, the sizes were off by these amounts: static permittivity −31 to +145% (8 values).", "For ZrO2 and its alloys alone, the sizes were off by these amounts: static permittivity −11 to +27% (6 values); optical permittivity +9% (1 value).", "Laboratories differ by up to about half on these permittivities. Stiffnesses, piezoelectric constants, strained films and uncompensated vacancies weren't checked against measurements.", "Against denser k-meshes, in one or two doped cells, the semilocal permittivities, stiffnesses and e33 moved by 0.2% at most, and the shears' e by under 2%, but the one k-point splits tetragonal HfO2's two equal principal values by up to 6%.", "In 16 polar cells VASP, along our DFT code's patterns of shifts, differed on average by 2.9% in the ions' part of ε33, 3.7% in e33 and 0.6% in C33.", "In 3 doped hafnias, the standard deviation between two or three quasi-random arrangements was 0 to 2% in the monoclinic phase's mean static permittivity, 1 to 5% in the polar one's, 18 to 39% in the tetragonal one's and 7 to 43% in e33.", "In 5 doped zirconias, the standard deviation between two or three quasi-random arrangements was 0 to 1% in the monoclinic phase's mean static permittivity, 1 to 10% in the polar one's, 2 to 7% in the tetragonal one's and 3 to 32% in e33."], "doubts": ["Some of these results are doubtful; see the notes after them."], "phases": {"polar orthorhombic (Pca2₁)": {"mean_static_permittivity": {"r²SCAN+rVV10": 24.1, "r²SCAN": 24.5, "PBEsol": 25.6, "LDA": 25.5}, "static_permittivity_normal_to_the_film": {"r²SCAN+rVV10": 26.7, "r²SCAN": 27.1, "PBEsol": 28.3, "LDA": 28.3}, "static_permittivity_11_22_33": {"r²SCAN+rVV10": [20.2, 22.8, 29.4], "r²SCAN": [20.6, 23.6, 29.2], "PBEsol": [21.6, 24.7, 30.5], "LDA": [21.7, 23.5, 31.4]}, "mean_optical_permittivity": {"r²SCAN+rVV10": 4.77, "r²SCAN": 4.75, "PBEsol": 5.19, "LDA": 5.2}, "e33_C_per_m2": {"r²SCAN+rVV10": -1.71, "r²SCAN": -1.33, "PBEsol": -1.46, "LDA": -1.77}, "e31_C_per_m2": {"r²SCAN+rVV10": -0.42, "r²SCAN": -0.57, "PBEsol": -0.31, "LDA": 0.22}, "e32_C_per_m2": {"r²SCAN+rVV10": -1.98, "r²SCAN": -1.8, "PBEsol": -1.77, "LDA": -1.91}, "e15_C_per_m2": {"r²SCAN+rVV10": -0.01, "r²SCAN": -0.04, "PBEsol": 0.07, "LDA": 0.42}, "e24_C_per_m2": {"r²SCAN+rVV10": 0.63, "r²SCAN": 0.65, "PBEsol": 0.69, "LDA": 0.77}, "d33f_pm_per_V": {"r²SCAN+rVV10": -6.31, "r²SCAN": -5.87, "PBEsol": -5.68, "LDA": -5.82}, "C11_C22_C33_GPa": {"r²SCAN+rVV10": [383, 369, 369], "r²SCAN": [369, 372, 375], "PBEsol": [364, 360, 360], "LDA": [388, 378, 375]}, "C23_C13_C12_GPa": {"r²SCAN+rVV10": [127, 134, 163], "r²SCAN": [129, 127, 154], "PBEsol": [128, 132, 157], "LDA": [135, 149, 175]}, "C44_C55_C66_GPa": {"r²SCAN+rVV10": [82, 78, 98], "r²SCAN": [81, 73, 95], "PBEsol": [75, 71, 91], "LDA": [72, 71, 93]}, "gap_eV": {"r²SCAN+rVV10": 4.23, "r²SCAN": 4.25, "PBEsol": 3.74, "LDA": 3.74, "HSE06": 5.35}, "lattice_constants_A": {"r²SCAN+rVV10": [5.234, 5.021, 5.091], "r²SCAN": [5.248, 5.035, 5.108], "PBEsol": [5.224, 5.02, 5.088], "LDA": [5.176, 4.984, 5.044]}, "what_explains_them_in_r²SCAN+rVV10": {"angles_deg": [88.2, 88.4, 88.4], "volume_per_cation_site_A3": 33.41, "density_g_per_cm3": 8.098, "by_element": {"Sr": {"coordination": 6.5, "bond_A": 2.449, "bader_charge_e": 1.6, "mean_born_charge_e": 2.64, "shift_against_O_pm_per_MV_per_cm": 0.66, "shift_against_O_pm_per_percent_of_strain": -2.86}, "Hf": {"coordination": 6.6, "bond_A": 2.113, "bader_charge_e": 2.72, "mean_born_charge_e": 5.21, "shift_against_O_pm_per_MV_per_cm": 1.05, "shift_against_O_pm_per_percent_of_strain": -1.1}, "Zr": {"coordination": 6.4, "bond_A": 2.124, "bader_charge_e": 2.67, "mean_born_charge_e": 5.26, "shift_against_O_pm_per_MV_per_cm": 1.18, "shift_against_O_pm_per_percent_of_strain": -1.28}, "O": {"coordination": 3.3, "bond_A": 2.121, "bader_charge_e": -1.36, "mean_born_charge_e": -2.62}}, "mean_stress_in_the_plane_GPa": -7.0, "anions'_mean_polar_shift_A": 0.269, "vacancies'_and_guest_anions'_sites": [{"what": "anion vacancy", "bonded_sites": ["Hf", "Sr", "Zr"], "nearest_dopant_A": 2.0, "nearest_vacancy_A": 6.8}, {"what": "anion vacancy", "bonded_sites": ["Hf", "Sr", "Zr"], "nearest_dopant_A": 2.1, "nearest_vacancy_A": 6.8}], "effective_polar_frequency_per_cm": 293, "ions'_part_of_the_permittivity_33": {"linear": 24.7, "between fields of ±1 MV/cm": 24.8}, "with_the_ions_clamped": {"e33_C_per_m2": 0.54, "C33_GPa": 443}, "ions'_part_of_e33_C_per_m2": {"linear": -2.25, "between strains of ±0.5%": -2.26}}}, "tetragonal (P4₂/nmc)": {"orientation": "It has its fourfold axis at about 55° to the film's normal.", "mean_static_permittivity": {"r²SCAN+rVV10": 28.1, "r²SCAN": 27.4, "PBEsol": 28.7, "LDA": 27.3}, "static_permittivity_normal_to_the_film": {"r²SCAN+rVV10": 31.9, "r²SCAN": 28.1, "PBEsol": 31.4, "LDA": 29.6}, "static_permittivity's_principal_values": {"r²SCAN+rVV10": [25.4, 26.3, 32.5], "r²SCAN": [25.3, 27.4, 29.5], "PBEsol": [27.0, 27.6, 31.6], "LDA": [25.7, 26.7, 29.6]}, "mean_optical_permittivity": {"r²SCAN+rVV10": 4.78, "r²SCAN": 4.75, "PBEsol": 5.19, "LDA": 5.21}, "gap_eV": {"r²SCAN+rVV10": 4.33, "r²SCAN": 4.27, "PBEsol": 3.86, "LDA": 3.95, "HSE06": 5.49}, "lattice_constants_A": {"r²SCAN+rVV10": [5.18, 5.099, 5.091], "r²SCAN": [5.202, 5.113, 5.111], "PBEsol": [5.171, 5.094, 5.084], "LDA": [5.116, 5.052, 5.038]}, "share_of_Hf_and_Zr_with_eight_bonds_of_those_that_vacancies_allow": {"r²SCAN+rVV10": 0.27, "r²SCAN": 0.22, "PBEsol": 0.27, "LDA": 0.44}, "what_explains_them_in_r²SCAN+rVV10": {"angles_deg": [87.4, 89.0, 88.2], "volume_per_cation_site_A3": 33.56, "density_g_per_cm3": 8.059, "by_element": {"Sr": {"coordination": 6.8, "bond_A": 2.468, "bader_charge_e": 1.6, "mean_born_charge_e": 2.63, "shift_against_O_pm_per_MV_per_cm": 0.73}, "Hf": {"coordination": 6.5, "bond_A": 2.117, "bader_charge_e": 2.72, "mean_born_charge_e": 5.22, "shift_against_O_pm_per_MV_per_cm": 0.89}, "Zr": {"coordination": 6.7, "bond_A": 2.148, "bader_charge_e": 2.69, "mean_born_charge_e": 5.29, "shift_against_O_pm_per_MV_per_cm": 0.91}, "O": {"coordination": 3.4, "bond_A": 2.14, "bader_charge_e": -1.36, "mean_born_charge_e": -2.63}}, "mean_stress_in_the_plane_GPa": -3.6, "anions'_mean_tetragonal_shift_along_a_b_c_A": [0.22, 0.03, 0.07], "vacancies'_and_guest_anions'_sites": [{"what": "anion vacancy", "bonded_sites": ["Hf", "Sr", "Zr", "Zr"], "nearest_dopant_A": 2.0, "nearest_vacancy_A": 3.2}, {"what": "anion vacancy", "bonded_sites": ["Hf", "Hf", "Sr", "Zr"], "nearest_dopant_A": 2.1, "nearest_vacancy_A": 3.2}], "effective_polar_frequency_per_cm": 265, "ions'_part_of_the_permittivity_33": {"linear": 22.8, "between fields of ±1 MV/cm": 22.9}}}, "monoclinic (P2₁/c)": {"not_found": "It relaxed to a structure nearer to the tetragonal phase. It ended 0.33 Å rms from the pure tetragonal phase, with 5 atoms over 0.7 Å from its sites, and 18% of the way to the antipolar phase."}}, "changes": {"from": "Hf0.5Zr0.5O2 with Sr on 6.25% of the cation sites and compensating vacancies on 3.12% of the O sites, as a (111) film at 0% biaxial strain", "the polar phase's static permittivity normal to the film": {"r²SCAN+rVV10": 2.8, "r²SCAN": 2.1, "PBEsol": 2.9, "LDA": 4.5, "methods_agree_on_the_sign": "yes"}, "the polar phase's e33, in C/m²": {"r²SCAN+rVV10": -0.25, "r²SCAN": -0.06, "PBEsol": -0.12, "LDA": -0.19, "methods_agree_on_the_sign": "yes"}, "the polar phase's d33 with its plane clamped, in pm/V": {"r²SCAN+rVV10": -2.71, "r²SCAN": -1.72, "PBEsol": -2.26, "LDA": -3.04, "methods_agree_on_the_sign": "yes"}, "the tetragonal phase's static permittivity normal to the film, with its fourfold axis at about 55° to the film's normal": {"r²SCAN+rVV10": -1.5, "r²SCAN": -10.8, "PBEsol": -6.2, "LDA": -5.3, "methods_agree_on_the_sign": "yes", "note": "In at least one method the other case's tetragonal cell is far from its pure phase."}}, "r²SCAN+rVV10_structure_of_the_polar_phase": {"cell_A": [[10.465, 0.151, 0.159], [0.127, 10.04, 0.159], [0.127, 0.151, 10.18]], "fractional_positions": {"Sr": "0.0042 0.0172 0.0017; 0.7492 0.5090 0.7591", "Hf": "0.9814 0.9878 0.5003; 0.0198 0.7533 0.2509; 0.9786 0.4898 0.5001; 0.0057 0.2539 0.7425; 0.7351 0.7604 0.4964; 0.7289 0.2583 0.5037; 0.5072 0.7716 0.7414; 0.5177 0.7573 0.2548; 0.4995 0.4947 0.0067; 0.4860 0.4902 0.5003; 0.5144 0.2602 0.7505; 0.2639 0.9831 0.2514; 0.2380 0.7542 0.0004; 0.2313 0.7579 0.5004; 0.2611 0.2631 0.9782", "Zr": "0.0176 0.7533 0.7535; 0.9913 0.4782 0.9985; 0.0135 0.2645 0.2686; 0.7663 0.9825 0.7476; 0.7662 0.9908 0.2526; 0.7428 0.7663 0.0208; 0.7651 0.4909 0.2475; 0.7319 0.2513 0.0004; 0.4842 0.9916 0.0002; 0.4820 0.9943 0.4979; 0.5156 0.2569 0.2526; 0.2534 0.9880 0.7541; 0.2470 0.4864 0.7306; 0.2672 0.4907 0.2438; 0.2342 0.2522 0.4929", "O": "0.8568 0.8318 0.8670; 0.8839 0.8443 0.6215; 0.8722 0.8527 0.3760; 0.8797 0.8378 0.1330; 0.9576 0.5800 0.8238; 0.8251 0.5958 0.5512; 0.9367 0.5803 0.3096; 0.8163 0.5775 0.0532; 0.8809 0.3258 0.8854; 0.8770 0.3465 0.6198; 0.8651 0.3536 0.3794; 0.8881 0.3442 0.1308; 0.9295 0.0758 0.7784; 0.8075 0.0784 0.5523; 0.9401 0.0839 0.3046; 0.8023 0.0836 0.0746; 0.6148 0.8730 0.8782; 0.6301 0.8899 0.6275; 0.6151 0.8924 0.3770; 0.6301 0.8975 0.1316; 0.5726 0.6560 0.5745; 0.6881 0.6619 0.3209; 0.5799 0.6537 0.0886; 0.6060 0.3673 0.8871; 0.6192 0.3861 0.6213; 0.6185 0.3946 0.3740; 0.6370 0.3891 0.1279; 0.6703 0.1409 0.8247; 0.5616 0.1528 0.5757; 0.6806 0.1584 0.3256; 0.5551 0.1538 0.0779; 0.3682 0.8607 0.8733; 0.3749 0.8561 0.6222; 0.3673 0.8501 0.3756; 0.3886 0.8533 0.1236; 0.5270 0.6055 0.8387; 0.3296 0.5966 0.5751; 0.4334 0.5860 0.3180; 0.3293 0.5889 0.0691; 0.3710 0.3874 0.8633; 0.3754 0.3508 0.6196; 0.3673 0.3560 0.3708; 0.3876 0.3511 0.1179; 0.4073 0.1128 0.8390; 0.3122 0.0898 0.5793; 0.4261 0.0889 0.3235; 0.2949 0.0863 0.0734; 0.1222 0.8740 0.8713; 0.1296 0.8929 0.6229; 0.1162 0.8898 0.3767; 0.1440 0.8753 0.1342; 0.2112 0.6535 0.8234; 0.0791 0.6440 0.5802; 0.1862 0.6539 0.3292; 0.0811 0.6366 0.0806; 0.1243 0.3835 0.8686; 0.1254 0.3831 0.6183; 0.1187 0.3976 0.3708; 0.1359 0.3493 0.1154; 0.1601 0.1452 0.8434; 0.0621 0.1582 0.5551; 0.1817 0.1540 0.3178"}}, "notes_on_the_results": {"doubts": ["In every method the tetragonal cell has distorted with the cell's own period, and only 22 to 44% of the Hf and Zr that could have eight bonds keep them. That can halve its permittivity."]}, "run_times": ["one phase's search with PET-MAD, and its r²SCAN+rVV10 relaxations in our DFT code, 3 runs (94 atoms): 1,223 to 1,786 s each on 4 vCPUs (AMD EPYC).", "one phase's search with PET-MAD, and its r²SCAN+rVV10 relaxations in our DFT code, 3 runs (94 atoms): 1,847 to 3,118 s each on 8 vCPUs (AMD EPYC).", "one phase's r²SCAN+rVV10 relaxations in our DFT code as a clamped film, with starts and steps from PET-MAD, 3 runs (94 atoms): 146 to 1,601 s each on 8 vCPUs (AMD EPYC, Intel Xeon).", "r²SCAN+rVV10 relaxations and responses to fields and strains, for 2 phases, in our DFT code (94 atoms): 2,344 s on 16 vCPUs (Intel Xeon).", "the phases relaxed again in r²SCAN, in our DFT code, with steps from PET-MAD (94 atoms): 242 s on 8 vCPUs (Intel Xeon).", "r²SCAN relaxations and responses to fields and strains, for 2 phases, in our DFT code (94 atoms): 1,308 s on 16 vCPUs (AMD EPYC).", "the phases relaxed again in PBEsol, in our DFT code, with steps from PET-MAD (94 atoms): 222 s on 8 vCPUs (Intel Xeon).", "PBEsol relaxations and responses to fields and strains, for 2 phases, in our DFT code (94 atoms): 835 s on 16 vCPUs (Intel Xeon).", "the phases relaxed again in LDA, in our DFT code, with steps from PET-MAD (94 atoms): 233 s on 8 vCPUs (Intel Xeon).", "LDA relaxations and responses to fields and strains, for 2 phases, in our DFT code (94 atoms): 1,062 s on 16 vCPUs (AMD EPYC).", "HSE06 single points in our DFT code, with a search for lower electronic states (94 atoms): 21 s on one H100."]}